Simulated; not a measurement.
{"formula": "Na2HfBr6", "space_group": "P-31m", "property": "one free layer's structure and bands, and the energy to peel it off the crystal", "method": {"name": "r²SCAN+rVV10, with HSE06 for the gap that is marked so", "program": "dft", "known_error": "In our tests its exfoliation energies lay within the wide scatter of measurements for three crystals and 35% under the one measurement for a fourth, the gaps of 11 monolayers were on average a fifth narrower than tunnelling spectra give on a substrate (which itself narrows them), and the ionisation energies of three dichalcogenides were within 0.15 eV of the usual values on a substrate, so that with the narrow gaps their affinities came out 0.4 to 0.6 eV too large, while wide-gap BN's ionisation energy was 1.5 eV too small. Those tests were all without HSE06."}, "notes": ["The layer's other figures leave out spin–orbit coupling.", "The shortest contact between the crystal's layers is Br–Br.", "The layer was relaxed with about 14 Å of vacuum between its images, keeping its symmetry, and wasn't tested for distortions or unstable vibrations. Its cell is converged to about 0.3% by its stress, with any steps made between relaxations in fixed cells.", "The space group and the ground state are the bulk crystal's, as are the sizes of the errors in the later notes, though their warnings about the method hold for the layer too.", "The remaining notes are on the crystal's structure and ground state.", "The gap of a halide in r²SCAN+rVV10 is typically 25 to 35% too narrow, by our tests.", "With spin–orbit coupling a gap in r²SCAN+rVV10 is usually too narrow, so it needn't be nearer the real one than the gap without."], "caution": "Some of these results are doubtful; see the notes after them.", "structure": {"free_layer": {"layer_group_in_its_standard_setting": "p-31m", "cell": {"a": 7.094, "b": 7.094, "gamma": 120.0}, "columns": ["element", "x", "y", "height_Å"], "atoms": [["Na", 0.3333, 0.6667, 0.0], ["Na", 0.6667, 0.3333, 0.0], ["Hf", 0.0, 0.0, 0.0], ["Br", 0.0, 0.2996, -1.533], ["Br", 0.2996, 0.0, -1.533], ["Br", 0.7004, 0.7004, -1.533], ["Br", 0.0, 0.7004, 1.533], ["Br", 0.2996, 0.2996, 1.533], ["Br", 0.7004, 0.0, 1.533]], "relaxed_in": "r²SCAN+rVV10"}, "bulk_crystal": {"cell": {"a": 7.066, "c": 6.297}, "sites": [["Na", "2c", "1/3", "2/3", 0], ["Hf", "1a", 0, 0, 0], ["Br", "6k", 0.3009, 0, 0.2435]], "relaxed_in": "r²SCAN+rVV10", "starting_structure": "a guess, made by putting other elements into another crystal's structure, and relaxing or resizing it with learned potentials"}}, "values": {"exfoliation_energy_meV_per_Å2": 9.6, "exfoliation_energy_meV_per_atom": 46, "exfoliation_energy_from_a_better_stacking_meV_per_Å2": 10.3, "layer_band_gap_eV": 3.95, "layer_gap_is_direct": null, "layer_least_direct_gap_eV": 3.97, "layer_least_direct_gap_at": "M", "layer_band_gap_hse06_eV": 4.74, "layer_band_gap_with_spin_orbit_eV": 3.77, "layer_ionisation_energy_eV": 7.76, "layer_electron_affinity_eV": 3.81, "layer_magnetic_order": "none", "layer_thickness_between_outermost_nuclei_Å": 3.07, "layer_strain_when_freed_percent": 0.4, "layer_spacing_in_the_crystal_Å": 6.3, "shortest_contact_between_layers_Å": 3.87}, "ground_state": {"method": "r²SCAN+rVV10", "program": "dft", "energy_above_hull_meV_per_atom": 0, "magnetic_order": "none"}, "notes_on_the_results": {"notes": ["By an estimate from runs of rigid layers, the crystal would gain 0.8 meV/Å² by sliding its layers to another stacking.", "The layer's gap comes out indirect, with its valence top at K and its conduction bottom at M, but by under 0.1 eV, too little for the method to settle.", "In HSE06, by the DFT code, at the same positions and without spin–orbit coupling, the layer's gap is 4.74 eV, direct or nearly so. The crystal's gap in HSE06 is 4.41 eV.", "In the DFT code's r²SCAN+rVV10, the layer's gap is 3.77 eV with spin–orbit coupling and 3.95 eV without.", "The remaining notes are on the crystal's structure and ground state.", "Learned potentials relaxed some other structures of this formula and put them higher, and DFT didn't calculate them, so one may still be lower."]}, "run_times": {"this_property": ["r²SCAN+rVV10 single point, 10 runs (9 atoms): from 9 s to 17 s (both of those: 80 k-points) on 4 vCPUs, summing to 2.1 min.", "r²SCAN+rVV10 relaxation in a fixed cell, 3 runs (9 atoms, 16 k-points, cell with vacuum, 4 steps): 20 to 22 s each on 4 vCPUs, summing to 63 s.", "r²SCAN+rVV10 single point with band energies, 4 runs (9 atoms, cell with vacuum): from 8 s (16 k-points, bands at 28 k-points) to 10 s (12 k-points, bands at 38 k-points) on 16 vCPUs, summing to 35 s.", "HSE06 single point with band energies, 2 runs (9 atoms, bands at 3 k-points): 9 s (3×3×3 k-mesh) and 27 s (12 k-points, cell with vacuum) on 16 vCPUs (AMD EPYC).", "r²SCAN+rVV10+SOC single point with band energies, 2 runs (9 atoms, 12 k-points, cell with vacuum): 8 s (bands at 7 k-points) and 13 s (with a search for the band edges over many further k-points) on 16 vCPUs (AMD EPYC).", "Together these used 37 vCPU-minutes."]}}